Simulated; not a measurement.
{"formula": "La2WO6", "space_group": "Pmn2_1", "property": "surface energy and band edges", "of": {"face": "(1 0 0)", "terminations": ["2 O, with O at 0.22 Å, La at 1.03 Å and W at 1.17 Å beneath it as cut", "2 O, with La2WO2 at 1.35 Å beneath it as cut"]}, "method": {"name": "r²SCAN on a slab, with HSE06 for the band edges that are marked so", "program": "dft", "known_error": "In our tests on ten faces, ionisation energies were on average 0.4 eV off in HSE06 and 0.8 in r²SCAN, and up to 1.1 and 1.7 too low (MgO), and seven faces' affinities 0.3 and 0.4 eV off on average, and up to 0.9 and 1.2; the surface energy is untested."}, "notes": ["The band edges are the crystal's own, and leave out the face's states in the gap, which either side may hold.", "The cut parts a slightly buckled plane of atoms, and a face that ends in the whole plane can have very different values.", "The cut breaks 18.3 La–O (2.35 to 2.66 Å) bonds per nm², for the two new faces together.", "The slab's two sides differ, so its energy and stress are their means, and any pair of numbers is in the order of the terminations.", "The slab is bare and stoichiometric. A learned potential (PET-OMat) chose its cut and starting positions, from which r²SCAN relaxed it, with its middle held. A reconstruction may have been missed.", "The values leave out spin–orbit coupling.", "The remaining notes are on the crystal's structure and ground state.", "A real form can lie above another if it is made at high pressure or temperature. DFT can also misrank two forms, as r²SCAN puts rutile above anatase, and hcp Co above bcc.", "In a wide-gap oxide of Ti, V, Nb, Ta, Mo or W, the gap in r²SCAN is typically 0 to 15% below the measured edge of absorption, by our tests."], "caution": "Some of these results are doubtful; see the notes after them.", "values": {"mean_surface_energy_J_per_m2": 1.01, "ionisation_energy_eV": [6.28, 7.49], "electron_affinity_eV": [2.97, 4.19], "ionisation_energy_hse06_eV": [7.01, 8.29], "electron_affinity_hse06_eV": [2.64, 3.93], "filled_surface_states_above_valence_top_eV": 0.34, "mean_tensile_surface_stress_averaged_over_directions_N_per_m": 0.2, "outer_atoms_move_out_from_slab_middle_A": [{"O": -0.27}, {"O": {"least": -0.32, "greatest": -0.21}}]}, "structure": {"cell": {"a": 16.578, "b": 8.89, "c": 5.529}, "sites": [["La", "2a", 0, 0.0371, 0], ["La", "2a", 0, 0.7106, 0.4158], ["La", "4b", 0.1598, 0.0059, 0.5065], ["La", "4b", 0.1811, 0.3411, 0.0371], ["W", "2a", 0, 0.2492, 0.5205], ["W", "4b", 0.1682, 0.7299, 0.989], ["O", "2a", 0, 0.0077, 0.5414], ["O", "2a", 0, 0.4482, 0.5373], ["O", "4b", 0.0794, 0.2117, 0.2743], ["O", "4b", 0.0837, 0.2139, 0.7565], ["O", "4b", 0.0957, 0.874, 0.17], ["O", "4b", 0.0996, 0.7709, 0.7283], ["O", "4b", 0.1108, 0.5828, 0.1494], ["O", "4b", 0.2296, 0.572, 0.8593], ["O", "4b", 0.2416, 0.798, 0.231], ["O", "4b", 0.2449, 0.8608, 0.7701]], "relaxed_in": "r²SCAN", "starting_structure": "a measured one from the Crystallography Open Database", "slab": {"atoms": 108, "thickness_A": 33.2, "surface_cell": {"a": 5.53, "b": 8.89, "gamma": 90.0}}}, "ground_state": {"method": "r²SCAN", "program": "dft", "energy_above_hull_meV_per_atom": 7, "magnetic_order": "none"}, "notes_on_the_results": {"notes": ["Relaxing forms new La–O bonds of 2.20 Å in place of severed ones.", "It moves O atoms by up to 2.4 Å, so the values are of a face that has rearranged, and may no longer end as it was cut.", "The remaining notes are on the crystal's structure and ground state.", "The crystal lies 7 meV per atom above another structure of this formula, one from the Materials Project in space group P2_12_12_1."]}, "run_times": {"this_property": ["The learned potential PET-OMat, first guess at the structure, which DFT may not use (54 atoms): 29 s on 4 vCPUs (Intel Xeon).", "The learned potential PET-OMat, screening and relaxations of candidate slabs, 4 runs: from 3.8 min (at most 128 atoms, 1 face) to 21 min (at most 200 atoms, 7 faces) on 16 vCPUs (AMD EPYC), summing to 38 min.", "r²SCAN relaxation in a fixed cell, 7 runs (cell with vacuum): from 43 s (54 atoms, 6 k-points, 8 steps) to 2.8 min (162 atoms, 3 k-points, 8 steps) on 16 vCPUs (AMD EPYC), summing to 11 min.", "r²SCAN single point, 14 runs: from 21 s (54 atoms, 6 k-points, cell with vacuum) to 4.2 min (162 atoms, 8 k-points, cell with vacuum) on 16 vCPUs, summing to 19 min.", "r²SCAN single point with band energies, 4 runs: from 19 s (54 atoms, 18 k-points, bands at 1 k-point) to 6.8 min (162 atoms, 8 k-points, bands at 18 k-points, cell with vacuum) on 16 vCPUs (AMD EPYC), summing to 18 min.", "r²SCAN single point with band energies (54 atoms, 8 k-points, bands at 1 k-point): 23 s on 4 vCPUs (AMD EPYC).", "HSE06 single point with band energies (54 atoms, 8 k-points, bands at 2 k-points): 55 s on 32 vCPUs (AMD EPYC).", "HSE06 single point, 2 runs (108 atoms, 3 k-points, cell with vacuum): 51 min to 2.8 h each on 32 vCPUs.", "HSE06 single point (54 atoms, 6 k-points, cell with vacuum): 23 min on 16 vCPUs (AMD EPYC).", "Together these used 147 vCPU-hours.", "These runs were for 4 cuts of its faces together."]}}